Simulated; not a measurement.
{"material": "amorphous SiO₂/largely crystalline HfO₂ with an oxide layer of 50% V and 50% Y", "family": "dipole layers between amorphous silica and largely crystalline hafnia", "design": {"dopant": "V", "codopant": "Y", "share": 50}, "added_cations_1e14_per_cm2": {"V": 3.63, "Y": 3.63}, "method": "Learned potentials made this structure. NEP89 quenched the two films, and PET-MAD relaxed them, and then, with every mass set to 25 u, melted the middle of the stack at 5000 K, held it at 3200 K for 4.5 ps, cooled it to 1400 K in 9 ps and then to 100 K, and relaxed it. r²SCAN at 500 eV (PAW, Γ point, dipole correction) then relaxed it for up to 12 steps, towards 0.12 eV/Å. Atoms tagged 0 stayed where the potentials put them, and those tagged 2 moved as one body. The undoped stacks' and crystalline oxides' values were calculated beforehand in the DFT code, with the same PAW files. A threshold shift is the vacuum step of a blank, which is the same stack with a layer of HfO₂, less this stack's.", "check_against_measurements": "This method missed its check: for six elements, differences between mean shifts were 0.32 V off, where 0.25 was allowed and predicting no change gives 0.44. That supports a large change's direction, and not its size. The other quantities are unchecked. No measured shift was compared for V. Measured with Y alone, in other stacks: −0.14 V for 0.1 nm of its oxide, and −0.22 V for 0.7 nm (Zheng et al., IEEE Transactions on Electron Devices, 2022).", "limits": "There is no silicon channel, gate metal or fixed charge, and the layer was put at the interface by hand. The potentials have no explicit long-range electrostatics. PET-MAD's energies favour large dipoles more than r²SCAN's do, so it probably exaggerates differences between layers. The slab's free faces can set its gap. The melt's height is fixed by an assumed volume for each oxide, which the added thickness mostly repeats.", "note": "This is one small glass. Its step scatters from glass to glass by 0.6 to 1.2 V, depending on the layer, so only the mean of many is a prediction. A state's shares are as the DFT code divides it among the atoms, and another division would give other shares.", "zero_of_the_shifts": "The blank only adds HfO₂ to HfO₂, which should shift nothing, yet its vacuum step lies 0.26 ± 0.05 V from that of the stack with no layer, for an unknown cause. So the zero of these shifts is unsure by about that much, and those from the blank were mostly more negative than the measured ones. This layer's mean shift is negative from the blank and positive from the stack with no layer, so the calculation doesn't show which way it moves a threshold.", "threshold_shift_of_all_cells_V": {"mean": -0.261, "standard_error": 0.068, "cells": 127, "mean_from_the_stack_with_no_layer": 0.007}, "r2SCAN": {"vacuum_step_hafnia_less_silica_eV": -1.553, "slab_gap_eV": 1.977, "highest_filled_state_shares": {"Si": 0.0, "O": 0.95, "Hf": 0.04, "Y": 0.0, "V": 0.0}, "lowest_empty_state_shares": {"Si": 0.0, "O": 0.26, "Hf": 0.03, "Y": 0.0, "V": 0.7}, "threshold_shift_V": 0.161, "largest_force_left_eV_per_angstrom": 0.105, "dopants": {"V": {"effective_coordination_number": 4.08, "oxygen_bond_angstrom": 1.74, "share_of_its_oxygens_on_Si": 0.17, "share_of_its_oxygens_on_Hf": 0.61}, "Y": {"effective_coordination_number": 5.05, "oxygen_bond_angstrom": 2.233, "share_of_its_oxygens_on_Si": 0.68, "share_of_its_oxygens_on_Hf": 0.18}}, "Si_O_Si_bridges": 42, "oxygens_on_one_Si": 12, "O_O_bonds": 0}, "structure_from_the_learned_potentials": {"cell_angstrom": [10.5, 10.5, 29.0], "elements": "Si O O O O O O O O O Si Si O Si O O O O O Si O O Si Si Si O O Si O O O O O Si Si Si Si O O O Si O Si O O Si O Si O O O O O O O Si Si O O Si O Si Si O O Si O O O O O Si Hf Hf O Hf Hf O O O Hf O Hf O O O O O O O O O O O Hf Hf O O O O O O O O O O O Hf O O O Hf O Hf Hf O Hf O O Hf O Hf Hf O O Hf O O Hf O O Hf Hf O Hf O O O Hf O Hf O O Hf Y O O O V O O O V Y O O O O Y O O Y O V O O V O", "tags": "010010000000111110100001100110100011110101010110101010110010011000011110111212122212222222211122112221121221121212111212122211122111212111121221111111111111111111111111", "positions_angstrom": [[1.001, 0.464, 6.169], [0.576, 9.139, 10.118], [0.733, 9.462, 5.543], [10.414, 1.648, 5.828], [2.425, 8.859, 12.014], [9.079, 9.995, 8.507], [3.467, 5.588, 7.382], [7.79, 6.24, 5.181], [2.524, 7.428, 5.556], [0.857, 7.606, 7.494], [3.625, 1.691, 6.633], [9.263, 5.832, 5.764], [8.762, 1.184, 12.18], [5.858, 9.157, 13.326], [8.28, 3.775, 12.47], [0.07, 4.82, 11.078], [8.135, 6.568, 11.278], [1.061, 4.887, 7.731], [0.163, 10.171, 12.466], [0.24, 6.236, 8.124], [2.949, 3.075, 7.12], [9.174, 3.035, 7.861], [0.988, 7.881, 5.892], [9.251, 5.656, 10.459], [1.807, 4.992, 10.756], [4.939, 6.402, 5.233], [7.831, 2.153, 5.803], [10.371, 1.15, 11.762], [10.16, 6.645, 9.568], [4.55, 7.909, 7.313], [4.739, 1.274, 10.373], [6.599, 3.22, 7.861], [0.977, 0.293, 7.775], [2.572, 4.368, 7.994], [7.772, 2.431, 11.76], [0.078, 10.34, 9.1], [10.168, 7.107, 14.08], [7.56, 9.006, 10.364], [10.41, 6.859, 5.172], [5.945, 7.91, 12.14], [3.802, 6.824, 6.348], [7.74, 2.415, 10.131], [9.294, 2.764, 6.237], [8.245, 4.79, 9.544], [5.089, 1.95, 5.965], [6.961, 7.601, 10.868], [2.491, 4.02, 9.592], [7.906, 3.385, 8.838], [0.569, 2.263, 12.609], [3.947, 0.714, 7.866], [4.93, 10.304, 12.626], [9.305, 6.053, 7.388], [0.048, 1.112, 10.148], [6.349, 5.993, 7.343], [2.262, 6.448, 10.295], [4.924, 1.314, 11.977], [7.565, 9.588, 8.837], [6.233, 4.165, 5.406], [0.167, 7.572, 12.517], [6.339, 5.727, 5.736], [6.504, 0.295, 8.611], [4.903, 0.26, 9.099], [0.867, 8.838, 11.742], [2.498, 0.951, 5.721], [7.126, 8.416, 7.818], [6.422, 2.822, 6.274], [9.533, 4.225, 5.512], [0.83, 6.201, 14.864], [5.911, 7.025, 9.702], [4.794, 5.063, 12.74], [4.516, 9.303, 9.607], [5.906, 7.376, 8.048], [2.347, 3.202, 18.864], [8.7, 3.078, 19.744], [10.439, 4.232, 20.066], [8.842, 7.117, 23.4], [5.287, 8.296, 19.626], [1.839, 8.371, 21.815], [3.423, 9.565, 20.0], [1.842, 0.396, 22.01], [3.591, 9.783, 22.299], [5.341, 8.371, 21.817], [6.964, 5.786, 17.765], [0.094, 5.967, 23.823], [3.591, 3.16, 23.77], [8.842, 5.644, 22.014], [0.092, 8.407, 23.772], [5.34, 3.12, 21.814], [7.087, 3.159, 23.77], [7.091, 8.409, 23.775], [3.593, 0.72, 23.824], [7.282, 9.674, 13.712], [3.316, 3.781, 17.199], [5.442, 9.995, 18.411], [3.592, 4.532, 22.299], [0.092, 9.782, 22.302], [7.02, 1.796, 19.949], [3.948, 1.129, 16.438], [0.092, 3.159, 23.768], [7.09, 0.72, 23.828], [1.842, 3.122, 21.814], [9.402, 1.387, 18.88], [6.609, 1.759, 17.36], [3.592, 5.969, 23.826], [3.717, 7.063, 19.682], [8.841, 8.371, 21.817], [5.343, 0.396, 22.01], [3.424, 0.137, 18.055], [7.155, 4.359, 20.182], [5.34, 5.646, 22.01], [0.148, 9.768, 20.208], [7.091, 9.782, 22.304], [8.829, 6.671, 18.051], [1.843, 7.116, 23.397], [5.431, 3.205, 19.74], [1.541, 1.302, 18.632], [7.321, 0.382, 18.551], [8.84, 0.395, 22.015], [6.93, 7.032, 19.642], [5.342, 1.867, 23.397], [1.589, 6.575, 17.942], [8.841, 1.867, 23.399], [5.341, 7.117, 23.4], [7.09, 5.97, 23.824], [4.06, 1.917, 18.957], [2.095, 5.238, 16.221], [6.852, 5.912, 15.864], [0.092, 0.72, 23.824], [1.843, 1.869, 23.397], [8.921, 1.112, 16.127], [9.033, 9.524, 18.248], [1.995, 7.948, 19.591], [7.09, 4.533, 22.299], [3.577, 8.869, 16.8], [0.092, 4.532, 22.298], [7.205, 9.511, 20.181], [8.618, 3.977, 17.842], [0.062, 7.116, 19.958], [8.682, 8.037, 19.688], [1.844, 5.647, 22.007], [10.424, 5.599, 18.545], [3.588, 8.41, 23.769], [8.841, 3.121, 21.815], [5.044, 2.762, 16.524], [9.137, 10.344, 14.298], [0.952, 4.134, 17.586], [9.804, 8.455, 14.85], [3.799, 2.298, 12.623], [8.598, 2.808, 16.27], [7.218, 3.196, 15.371], [6.327, 2.032, 12.35], [5.622, 7.455, 17.586], [3.737, 3.905, 13.379], [0.227, 4.225, 13.404], [1.438, 9.443, 18.083], [9.808, 3.469, 15.364], [5.16, 8.402, 14.587], [3.616, 4.175, 20.125], [6.971, 4.952, 13.963], [9.064, 5.943, 13.811], [3.748, 6.358, 15.874], [3.803, 7.801, 10.897], [2.359, 4.058, 14.593], [4.615, 7.765, 16.163], [5.715, 4.205, 17.989], [2.247, 4.567, 12.23], [0.133, 10.484, 18.712], [4.874, 3.603, 14.705]]}, "structure_after_r2SCAN": {"cell_angstrom": [10.5, 10.5, 29.0], "elements": "Si O O O O O O O O O Si Si O Si O O O O O Si O O Si Si Si O O Si O O O O O Si Si Si Si O O O Si O Si O O Si O Si O O O O O O O Si Si O O Si O Si Si O O Si O O O O O Si Hf Hf O Hf Hf O O O Hf O Hf O O O O O O O O O O O Hf Hf O O O O O O O O O O O Hf O O O Hf O Hf Hf O Hf O O Hf O Hf Hf O O Hf O O Hf O O Hf Hf O Hf O O O Hf O Hf O O Hf Y O O O V O O O V Y O O O O Y O O Y O V O O V O", "tags": "010010000000111110100001100110100011110101010110101010110010011000011110111212122212222222211122112221121221121212111212122211122111212111121221111111111111111111111111", "positions_angstrom": [[1.001, 0.464, 6.169], [0.62, 9.179, 10.064], [0.733, 9.462, 5.543], [10.414, 1.648, 5.828], [2.483, 8.858, 11.954], [9.079, 9.995, 8.507], [3.467, 5.588, 7.382], [7.79, 6.24, 5.181], [2.524, 7.428, 5.556], [0.857, 7.606, 7.494], [3.625, 1.691, 6.633], [9.263, 5.832, 5.764], [8.929, 1.371, 12.229], [5.934, 9.338, 13.169], [8.415, 3.975, 12.14], [0.138, 4.818, 10.999], [8.081, 6.546, 11.311], [1.061, 4.887, 7.731], [0.281, 10.268, 12.408], [0.24, 6.236, 8.124], [2.949, 3.075, 7.12], [9.174, 3.035, 7.861], [0.988, 7.881, 5.892], [9.222, 5.602, 10.485], [1.825, 5.054, 10.648], [4.939, 6.402, 5.233], [7.831, 2.153, 5.803], [10.51, 1.252, 11.709], [10.081, 6.629, 9.562], [4.55, 7.909, 7.313], [4.807, 1.408, 10.279], [6.599, 3.22, 7.861], [0.977, 0.293, 7.775], [2.572, 4.368, 7.994], [7.902, 2.529, 11.675], [0.072, 10.368, 9.074], [10.27, 7.178, 13.938], [7.592, 9.006, 10.358], [10.41, 6.859, 5.172], [5.942, 8.008, 12.103], [3.802, 6.824, 6.348], [7.824, 2.345, 10.069], [9.294, 2.764, 6.237], [8.193, 4.801, 9.526], [5.089, 1.95, 5.965], [6.959, 7.621, 10.855], [2.54, 4.014, 9.582], [7.906, 3.385, 8.838], [0.817, 2.37, 12.44], [3.947, 0.714, 7.866], [5.022, 10.508, 12.522], [9.305, 6.053, 7.388], [0.057, 1.151, 10.098], [6.349, 5.993, 7.343], [2.218, 6.491, 10.075], [5.038, 1.499, 11.864], [7.565, 9.588, 8.837], [6.233, 4.165, 5.406], [0.178, 7.664, 12.387], [6.339, 5.727, 5.736], [6.504, 0.295, 8.611], [4.913, 0.286, 9.093], [0.93, 8.915, 11.665], [2.498, 0.951, 5.721], [7.126, 8.416, 7.818], [6.422, 2.822, 6.274], [9.533, 4.225, 5.512], [0.999, 6.322, 14.648], [5.91, 7.035, 9.698], [4.893, 5.324, 12.501], [4.527, 9.352, 9.661], [5.906, 7.376, 8.048], [2.334, 3.472, 18.649], [8.738, 3.39, 19.384], [10.479, 4.554, 19.75], [8.89, 7.446, 23.035], [5.368, 8.608, 19.28], [1.886, 8.7, 21.45], [3.473, 9.884, 19.666], [1.889, 0.726, 21.645], [3.639, 10.112, 21.934], [5.388, 8.7, 21.452], [7.066, 6.002, 17.436], [0.142, 6.296, 23.458], [3.639, 3.49, 23.405], [8.889, 5.974, 21.649], [0.139, 8.736, 23.407], [5.387, 3.45, 21.449], [7.135, 3.488, 23.404], [7.138, 8.739, 23.41], [3.64, 1.049, 23.459], [7.408, 9.752, 13.494], [3.363, 4.057, 17.011], [5.491, 10.278, 18.016], [3.639, 4.861, 21.934], [0.139, 10.111, 21.937], [7.037, 2.148, 19.384], [3.792, 1.361, 16.075], [0.14, 3.488, 23.403], [7.138, 1.049, 23.463], [1.889, 3.451, 21.449], [9.48, 1.722, 18.528], [6.569, 1.928, 16.729], [3.64, 6.299, 23.461], [3.788, 7.386, 19.368], [8.888, 8.701, 21.452], [5.391, 0.725, 21.645], [3.409, 0.43, 17.74], [7.202, 4.686, 19.805], [5.388, 5.975, 21.646], [0.14, 10.095, 19.85], [7.138, 10.111, 21.939], [8.881, 6.964, 17.746], [1.89, 7.446, 23.032], [5.45, 3.546, 19.374], [1.581, 1.587, 18.355], [7.332, 0.691, 18.037], [8.888, 0.724, 21.65], [6.998, 7.348, 19.364], [5.39, 2.196, 23.032], [1.684, 6.895, 17.624], [8.889, 2.197, 23.034], [5.388, 7.446, 23.035], [7.137, 6.3, 23.459], [4.123, 2.205, 18.611], [2.234, 5.503, 16.045], [6.971, 6.115, 15.556], [0.14, 1.049, 23.459], [1.89, 2.198, 23.032], [9.008, 1.226, 15.973], [9.083, 9.816, 17.859], [2.075, 8.274, 19.249], [7.137, 4.862, 21.934], [3.559, 9.018, 16.717], [0.14, 4.862, 21.933], [7.268, 9.864, 19.787], [8.705, 4.244, 17.476], [0.135, 7.458, 19.633], [8.719, 8.368, 19.352], [1.892, 5.976, 21.642], [10.5, 5.96, 18.259], [3.635, 8.74, 23.404], [8.888, 3.45, 21.45], [4.94, 2.952, 16.218], [9.23, 10.389, 14.212], [1.035, 4.458, 17.391], [9.872, 8.482, 14.758], [3.922, 2.522, 12.473], [8.933, 2.988, 15.987], [7.847, 3.44, 14.846], [6.446, 2.192, 12.274], [5.745, 7.685, 17.296], [3.906, 4.134, 13.196], [0.417, 4.292, 13.304], [1.441, 9.766, 17.734], [10.379, 3.398, 15.298], [5.204, 8.759, 14.496], [3.662, 4.502, 19.794], [7.109, 5.182, 13.645], [9.244, 5.95, 13.7], [3.892, 6.576, 15.599], [3.801, 7.74, 10.823], [2.644, 4.235, 14.454], [4.65, 8.02, 15.979], [5.818, 4.4, 17.59], [2.353, 4.789, 12.134], [0.121, 10.785, 18.339], [5.204, 3.811, 14.436]]}, "run_times": ["melt and quench of 2 cells with the learned potential PET-MAD, 64 runs (168 atoms): 2,280 to 5,525 s each on 4 vCPUs (AMD EPYC, Intel Xeon).", "r²SCAN relaxation, 128 runs (168 atoms): 89 to 735 s each on 16 vCPUs (AMD EPYC, Intel Xeon).", "HSE06 single point, 4 runs (168 atoms): 454 to 712 s each on 16 vCPUs (AMD EPYC)."]}